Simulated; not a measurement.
{"formula": "Co3V2O8", "space_group": "Cmc2_1", "property": "piezoelectric response", "method": {"name": "r²SCAN+U (U = 2.3 eV on Co and 1 eV on V), from the Berry phases and stresses of strained cells, the Born charges and the vibrations at Γ, at 0 K, with those charges from Berry phases, and with the electronic permittivity in HSE06, in its magnetic order", "program": "dft", "known_error": "In our tests of r²SCAN on three crystals like wurtzite, d₃₃ was 2 to 20% from the measured one, and a soft crystal's coefficients, or those whose electrons' and atoms' parts largely cancel, can be much further off; none of those tests was on a magnet."}, "notes": ["Perturbation theory here doesn't take r²SCAN with spin, so the electronic permittivity, on which k² and g rest in part, is HSE06's. In our tests HSE06's electronic permittivity was 5% below the measured one in MnO, and 7 to 25% below PBEsol+U's in four oxides.", "The coefficients are the independent ones of one domain, in Voigt's notation, with x along a and y in the plane of a and b. e is for a held strain, and d for a free crystal.", "The remaining notes are on the crystal's structure and ground state.", "The crystal's structure is within 0.1 Å of space group Cmce.", "In our tests on oxides, the gap in r²SCAN with a U missed measured ones by 0.5 eV on average, and was about as often too wide as too narrow.", "r²SCAN+U can choose the wrong magnetic order, or give one to a crystal that really has none.", "With a U, an order of the d orbitals can distort a crystal far more than it really does."], "caution": "Some of these results are doubtful; see the notes after them.", "values": {"largest_longitudinal_e_C_per_m2": 0.08, "largest_longitudinal_d_pC_per_N": 0.5, "largest_shear_d_pC_per_N": 1.2, "size_of_hydrostatic_d_pC_per_N": 0.3, "largest_longitudinal_g_mV_m_per_N": 5.0, "largest_thickness_coupling_k2_percent": 0.0, "largest_shear_thickness_coupling_k2_percent": 0.1, "largest_clamped_film_e31f_C_per_m2": 0.1, "largest_harvesting_figure_GPa": 0.1, "e_C_per_m2": {"e15": 0.01, "e24": 0.07, "e31": -0.02, "e32": -0.01, "e33": -0.08}, "d_pC_per_N": {"d15": 0.1, "d24": 1.2, "d31": 0.1, "d32": 0.1, "d33": -0.5}, "elastic_constants_GPa": {"C11": 195, "C12": 86.3, "C13": 94.1, "C22": 228, "C23": 95.1, "C33": 215, "C44": 56.3, "C55": 66.4, "C66": 57.1}}, "structure": {"cell": {"a": 6.023, "b": 11.518, "c": 8.294}, "sites": [["Co", "4a", 0, 0.2482, 0], ["Co", "8b", 0.2496, 0.3834, 0.2484], ["V", "4a", 0, 0.1273, 0.3815], ["V", "4a", 0, 0.3725, 0.6189], ["O", "4a", 0, 0.0003, 0.7745], ["O", "4a", 0, 0.2484, 0.247], ["O", "4a", 0, 0.2502, 0.7521], ["O", "4a", 0, 0.4983, 0.7294], ["O", "8b", 0.23, 0.3687, 0.4995], ["O", "8b", 0.2305, 0.1333, 0.5004]], "relaxed_in": "r²SCAN+U (U = 2.3 eV on Co and 1 eV on V)", "starting_structure": "a measured one from the Crystallography Open Database"}, "ground_state": {"method": "r²SCAN+U", "program": "dft", "energy_above_hull_meV_per_atom": 0, "magnetic_order": "ferromagnetic"}, "notes_on_the_results": {"notes": ["The longitudinal e is largest in size along c, at −0.08 C/m². Of that, −0.01 comes from the electrons with the atoms held, and −0.07 from the atoms' shifts, to which the vibration at 792 cm⁻¹ (67% O and 33% V, by kinetic energy) gives −0.11.", "A plate's most nearly longitudinal thickness vibration has a coupling k² of under 0.1%, however the plate is cut. A shear thickness vibration's k² is up to 0.1%, with the normal along b. Its motion is along (x, y, z) = (0.00, 0.00, 1.00), with an e of 0.07 C/m² in size and a stiffness at zero field of 56.3 GPa. The static permittivity along that normal is 11.1.", "In a film that its substrate holds in the plane, the transverse coefficient e₃₁,f, which is the charge on its faces for a stretch in the plane, is up to 0.10 C/m² in size, with the film's normal along (x, y, z) = (0.00, 0.84, 0.55). With that normal, e₃₁,f is −0.10 C/m² for a stretch along (x, y, z) = (0.00, −0.55, 0.84), against −0.03 for one across that. Of the −0.10, −0.01 comes from the electrons with the atoms held, and −0.09 from the atoms' shifts, which follow the vibration at 176 cm⁻¹ (66% Co, 19% V and 15% O, by kinetic energy). The harvesting figure e₃₁,f²/ε is up to 0.1 GPa, with the normal along (x, y, z) = (0.00, 0.83, 0.55), where the film's relative permittivity is 10.9.", "In size, the largest longitudinal d is 0.5 pC/N, along c. The largest voltage coefficient g of a plate with electrodes on its faces, which is d over the free crystal's permittivity, both along its normal, is 5.0 mV m/N, along c. The largest shear coefficient of any cut is 1.2 pC/N in size, with the field along b, and the shear in a plane that contains the field. The hydrostatic coefficient, which is the polarisation that an equal pressure on all sides gives, is 0.3 pC/N in size. For a field along the polar axis, in whichever sense gives the larger result, the least of the three principal strain coefficients is −0.1 pC/N. That is no further from zero than its error of 0.8 pC/N, so its sign isn't settled.", "No total e here reaches 0.1 C/m², and two programs' values can differ by 0.02 C/m², so e and the figures that follow from it are rough.", "For comparison, the crystal was relaxed again and calculated wholly in PBEsol, with a U of 3.32 eV on Co and 2.4 eV on V. Its volume there is 1.4% smaller. That gives a largest longitudinal e of 0.08 C/m² and d of 0.5 pC/N. That relaxation, and any run in PBEsol with phonons or Berry phases, count in this record's times, but not in its values.", "The remaining notes are on the crystal's structure and ground state.", "The crystal's relaxation began in space group Cmce with 26 atoms in the primitive cell, and didn't keep that symmetry."]}, "run_times": {"this_property": ["r²SCAN+U finite-difference Γ-point phonons with their ground state (26 atoms, 72 k-points, spin-polarised): 81 min on 16 vCPUs (AMD EPYC).", "r²SCAN+U single point with Berry-phase polarisation, 53 runs (26 atoms, spin-polarised): from 2.4 min (48 k-points) to 14 min (100 k-points) on 16 vCPUs, summing to 3.6 h.", "r²SCAN+U single point with Berry-phase polarisation (26 atoms, 48 k-points, spin-polarised): 4.0 min on 4 vCPUs (AMD EPYC).", "HSE06 single point (26 atoms, 3×3×3 k-mesh, spin-polarised): 11 min on 16 vCPUs (AMD EPYC).", "HSE06 DFPT permittivity and Born charges with their ground state (26 atoms, 3×3×3 k-mesh, spin-polarised): 48 min on 32 vCPUs (AMD EPYC).", "PBEsol+U single point, 2 runs (26 atoms, 45 k-points, spin-polarised): 43 to 54 s each on 4 vCPUs (AMD EPYC).", "PBEsol+U search for the lowest filling of the orbitals (26 atoms, 12 k-points, spin-polarised, light settings): 7.8 min on 4 vCPUs (AMD EPYC).", "PBEsol+U relaxation, 2 runs (26 atoms, spin-polarised): 34 s (45 k-points, 7 steps) and 45 s (160 k-points, 2 steps) on 16 vCPUs (AMD EPYC).", "PBEsol+U single point with band energies, 2 runs (26 atoms, 160 k-points, spin-polarised): 31 s (bands at 14 k-points) and 59 s (bands at 46 k-points) on 16 vCPUs (AMD EPYC).", "PBEsol+U DFPT Γ-point phonons, permittivity and Born charges with their ground state (26 atoms, 72 k-points, 288-point k-mesh for the field's response in a reduced basis, spin-polarised): 1.9 h on 16 vCPUs (AMD EPYC).", "PBEsol+U single point with Berry-phase polarisation, 7 runs (26 atoms, 75 k-points, spin-polarised): 1.9 to 3.0 min each on 16 vCPUs (AMD EPYC), summing to 18 min.", "Together these used 145 vCPU-hours."]}}